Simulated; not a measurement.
{"formula": "InNp2F8", "space_group": "C2/m", "property": "magnetic ground state among collinear orders", "method": {"name": "r²SCAN+U (U = 1 eV on Np)", "program": "dft", "known_error": "Our tests don't give its error for the magnetic order of a compound of Np or Pu, and it can choose the wrong order, or give one to a crystal that really has none. Its competing phases and elements may have used any of our builds. Put on one zero, their energies agreed within 0.13 meV per atom in nine of ten, but about one magnetic run in fifty ended in another state."}, "notes": ["The moments are spins alone, and a site's is that within a sphere whose radius is about 0.4 of its atom's shortest bond.", "The values with spin–orbit coupling rest on a further run, with no atom moved and the spins started along c. All the others leave it out. A small change in an actinide's spin doesn't show that the coupling matters little.", "The moments on neptunium are the spins alone, without the orbital moment, which opposes the spin and is usually as large or larger. The real moments on neptunium, and their order, may be quite different, or they may vanish."], "caution": "Some of these results are doubtful; see the notes after them.", "structure": {"cell": {"a": 7.228, "b": 11.017, "c": 4.463, "beta": 99.73}, "sites": [["In", "2a", 0, 0, 0], ["Np", "4h", 0, 0.3224, 0.5], ["F", "4g", 0, 0.2663, 0], ["F", "4i", 0.3963, 0, 0.2362], ["F", "8j", 0.191, 0.1474, 0.5753]], "relaxed_in": "r²SCAN+U (U = 1 eV on Np)", "starting_structure": "a calculated one from the Alexandria database"}, "values": {"magnetic_order": "antiferromagnetic", "kind_of_order_is_decided_in_this_method": true, "net_moment_μB_per_formula_unit": 0.0, "site_moments_μB": {"Np": [3.15, -3.15, 2.99, -2.99]}, "with_spin_orbit": {"sizes_of_spin_moments_μB": {"Np": {"from": 2.86, "to": 3.02}}}, "without_it_on_the_same_k_points": {"sizes_of_spin_moments_μB": {"Np": {"from": 2.99, "to": 3.15}}}, "list_of_orders": [{"order": "the ground state's order (spins opposed in half of the Np–Np pairs at 3.91 Å, 1/4 at 3.95 Å, half at 4.45 Å and all at 7.11 Å)", "energy_meV_per_magnetic_atom": -4.4}, {"order": "parallel spins", "energy_meV_per_magnetic_atom": 0}, {"order": "spins opposed in none of the Np–Np pairs at 3.91 Å, half at 3.95 Å, none at 4.45 Å and all at 7.11 Å", "energy_meV_per_magnetic_atom": 0.7}, {"order": "spins opposed in all of the Np–Np pairs at 3.91 Å, none at 3.95 Å, none at 4.45 Å and all at 7.11 Å", "energy_meV_per_magnetic_atom": 0.7}, {"order": "spins opposed in none of the Np–Np pairs at 3.91 Å, half at 3.95 Å, all at 4.45 Å and all at 7.11 Å", "energy_meV_per_magnetic_atom": 1.7}]}, "ground_state": {"method": "r²SCAN+U", "program": "dft", "energy_above_hull_meV_per_atom": 117}, "notes_on_the_results": {"notes": ["By their coarse meshes of k-points, the list's energies can be several meV off.", "Spins are opposed in half of the Np–Np pairs at 3.91 Å and in 1/4 at 3.95 Å. The pairs that F bridges at over 140° are Np–F–Np at 4.46 Å (149°), half opposed.", "This is the lowest state found from 14 collinear starts. The list's distances and energies, per Np, are from rougher runs with fewer k-points, on the structure relaxed from parallel spins. With the two compared states relaxed and with the full k-points, this state lies 10.1 meV per Np below parallel spins. The list leaves out further states, from +1.1 up.", "An order of the f orbitals strains the crystal by up to 0.3% and shifts atoms by up to 0.07 Å, which is averaged out in the structure that is given. Before that averaging, half of Np has 8 F at 2.32 to 2.39 Å and half has 8 F at 2.29 to 2.37 Å.", "The electrons with a U may settle in several states, and this is the lowest that a search found in this cell. The orbitals with a U have less symmetry than the starting structure, and the atoms were free to follow.", "The ground state's band edges weren't searched for again with spin–orbit coupling, so its gap with that may be too wide."]}}